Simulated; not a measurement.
{"formula": "CaSn2F6", "space_group": "C2/c", "property": "Bader charges", "method": {"name": "r²SCAN, with Bader's analysis of the density", "program": "our DFT code", "known_error": "In our tests on over 100 crystals, our DFT code's and VASP's mean charges of an element differed by 0.01 e in the median, and by about 0.3 e at most, in perchlorates, where our DFT code's match a calculation with all the electrons."}, "notes": ["A Bader charge is not an oxidation state: in a salt it's usually smaller, and in an alloy it also counts how the atoms share the space.", "Our own script averages the atoms' charges, and gives any maximum of the density on a bond between two like atoms of a non-metal or metalloid to those atoms.", "The values leave out spin–orbit coupling.", "The remaining notes are on the crystal's structure and ground state.", "The gap of a halide in r²SCAN is typically 25 to 35% too narrow, by our tests."], "caution": "The crystal's structure or ground state is in some doubt; see the notes after the results.", "structure": {"cell": {"a": 9.589, "b": 11.355, "c": 5.37, "beta": 103.34}, "sites": [["Ca", "4e", 0, 0.1215, 0.25], ["Sn", "8f", 0.1749, 0.3873, 0.1035], ["F", "8f", 0.1268, 0.3023, 0.4141], ["F", "8f", 0.14, 0.0409, 0.6177], ["F", "8f", 0.1357, 0.1971, -0.0191]], "relaxed_in": "r²SCAN", "starting_structure": "a calculated one from the Alexandria database"}, "values": {"mean_charges_e": {"Ca": 1.71, "Sn": 1.56, "F": -0.8}, "mean_basin_volumes_Å3": {"Ca": 11.6, "Sn": 22.8, "F": 14.2}}, "ground_state": {"method": "r²SCAN", "program": "our DFT code", "energy_above_hull_meV_per_atom": 47, "magnetic_order": "none"}, "notes_on_the_results": {"notes": ["The remaining notes are on the crystal's structure and ground state.", "The crystal's relaxation moved far from the starting structure.", "The crystal lies 47 meV per atom above another structure of this formula, a measured one (COD 1526708) in space group P-1."]}, "run_times": {"this_property": ["Our DFT code, r²SCAN single point with Bader charges (18 atoms, 144 k-points): 10 s on 16 vCPUs (AMD EPYC)."]}}